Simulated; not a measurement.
{"formula": "Ca3Mn2Cu2As4", "space_group": "P-3m1", "property": "band gap", "method": {"name": "HSE06, without phonons or spin–orbit coupling", "program": "dft", "known_error": "In our tests on 44 magnetic insulators of 3d metals, HSE06 missed the measured gap, mostly an edge of absorption, by 0.7 eV on average, and was usually too wide."}, "notes": ["HSE06 can hold up moments and open a false gap in a compound that is really a metal, as many with one d electron or a mixed valence are.", "The remaining notes are on the crystal's structure and ground state.", "A non-collinear magnetic order, of which none was calculated, may be lower.", "r²SCAN can choose the wrong magnetic order, or give one to a crystal that really has none."], "caution": "The crystal's structure or ground state is in some doubt; see the notes after the results.", "values": {"band_gap_eV": 0.51, "gap_type": "indirect", "valence_top_at": "Γ", "conduction_bottom_at": "L", "least_direct_gap_eV": 1.53, "least_direct_gap_at": "Γ"}, "structure": {"cell": {"a": 4.181, "c": 14.942}, "sites": [["Ca", "1a", 0, 0, 0], ["Ca", "2c", 0, 0, 0.2652], ["Mn", "2d", "1/3", "2/3", 0.4447], ["Cu", "2d", "1/3", "2/3", 0.8662], ["As", "2d", "1/3", "2/3", 0.1324], ["As", "2d", "1/3", "2/3", 0.6134]], "relaxed_in": "r²SCAN", "starting_structure": "a calculated one from the Alexandria database"}, "ground_state": {"method": "r²SCAN", "program": "dft", "energy_above_hull_meV_per_atom": 1, "band_gap_eV": 0.06, "magnetic_order": "antiferromagnetic"}, "notes_on_the_results": {"notes": ["The remaining notes are on the crystal's structure and ground state.", "Calculated moments can open a gap as narrow as this crystal's in one that is really a metal, as r²SCAN's do in TaSe₂, though a real gap may also be wider."]}, "run_times": {"this_property": ["HSE06 single point with band energies (11 atoms, 36 k-points, bands at 2 k-points, spin-polarised): 70 s on 16 vCPUs (AMD EPYC).", "HSE06 single point (11 atoms, 36 k-points, spin-polarised): 30 s on 16 vCPUs (AMD EPYC).", "Together these used 27 vCPU-minutes."]}}